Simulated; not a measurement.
{"formula": "C5H8Cl3MnNO", "space_group": "P2_1/c", "property": "magnetic ordering temperature, exchange couplings and magnons", "method": {"name": "r²SCAN+rVV10 fit to collinear orders' energies, with a classical Monte Carlo", "program": "The DFT code and UppASD 6.0.2", "known_error": "On insulators in our tests, it came within a quarter of the measured ordering temperature for 8 of 17, and was mostly too high."}, "notes": ["These values belong to the calculated collinear order, which may well not be the real one, and another order would have others.", "The couplings are from the energies of collinear orders, with the relaxed crystal held. 11 runs were made, in cells of up to 152 atoms. The k-meshes have 6 to 12 points.", "The Curie–Weiss temperature is much rougher than an ordering temperature, and can have the wrong sign where couplings compete.", "A coupling's neighbours are the number of such pairs that an atom of its first site has, on average.", "With the same couplings, quantum spins S would have mean-field and Curie–Weiss temperatures (S + 1)/S times as large as these classical ones.", "For Cr, Mn, Fe and Ni, r²SCAN's couplings are about 1.2 to 2.2 times too strong (judging by Alaei et al., arXiv:2504.15764). Classical spins order too low, which partly hides that in the temperature.", "The remaining notes are on the crystal's structure and ground state.", "Without a U, the gap in r²SCAN+rVV10 of a compound with moments on an open d shell can be several times too narrow.", "r²SCAN+rVV10 can choose the wrong magnetic order, or give one to a crystal that really has none."], "caution": "Some of these results are doubtful; see the notes after them.", "values": {"neel_temperature_K": 3.0, "mean_field_temperature_K": 16, "curie_weiss_temperature_K": -22, "model_keeps_the_order": true, "magnon_bandwidth_meV": 1.4, "fastest_magnon_speed_km_per_s": 0.64, "mean_spins_with_what_they_induce_μB": {"Mn": 5.0}, "chief_couplings": [{"pair": "Mn–Mn", "distance_Å": 3.58, "neighbours": 2, "spins": "opposed", "J_meV": -2.33}, {"pair": "Mn–Mn", "distance_Å": 7.13, "neighbours": 1, "spins": "parallel", "J_meV": -0.05}, {"pair": "Mn–Mn", "distance_Å": 7.15, "neighbours": 2, "spins": "parallel", "J_meV": -0.36}, {"pair": "Mn–Mn", "distance_Å": 7.15, "neighbours": 2, "spins": "opposed", "J_meV": -0.17}]}, "structure": {"cell": {"a": 11.283, "b": 7.145, "c": 14.076, "beta": 126.12}, "sites": [["N", "4e", 0.1485, 0.1325, 0.2549], ["H", "4e", -0.0012, 0.6314, 0.426], ["H", "4e", 0.0896, 0.1333, 0.4593], ["H", "4e", 0.1706, 0.636, 0.2222], ["H", "4e", 0.2165, 0.636, 0.4195], ["H", "4e", 0.233, 0.1303, 0.2464], ["H", "4e", 0.2934, 0.1311, 0.4366], ["H", "4e", 0.4244, 0.0001, 0.8702], ["H", "4e", 0.4835, 0.1955, 0.9306], ["Mn", "4e", 0.4998, 0.6609, 0.7602], ["C", "4e", 0.0113, 0.1325, 0.1553], ["C", "4e", 0.0641, 0.1338, 0.3723], ["C", "4e", 0.0795, 0.6342, 0.2288], ["C", "4e", 0.1064, 0.6338, 0.3389], ["C", "4e", 0.1787, 0.133, 0.3624], ["O", "4e", 0.4262, 0.1332, 0.8539], ["Cl", "4e", 0.3032, 0.0872, 0.1304], ["Cl", "4e", 0.3207, 0.5962, 0.1229], ["Cl", "4e", 0.4274, 0.6968, 0.8946]], "relaxed_in": "r²SCAN+rVV10", "starting_structure": "a measured one from the Crystallography Open Database"}, "ground_state": {"method": "r²SCAN+rVV10", "program": "dft", "energy_above_hull_meV_per_atom": 130, "magnetic_order": "antiferromagnetic"}, "notes_on_the_results": {"notes": ["They are fitted to E = −Σ J e·e over pairs of unit vectors, so a positive J favours parallel spins. There are 5 couplings, out to 9.2 Å, which take in those of longer bonds. Of the couplings, 1 is too small to tell from none, and taken as none. The fit misses the energies by 0.01 meV per spin, where those energies span 5.0 meV per spin.", "All of one atom's couplings add up to: Mn +4.24 meV. In such a sum each counts as positive where it favours this order. In the model, parallel spins lie 5.0 meV per spin above this order, with the structure held.", "In the model this order is stable against every small turn, so no spiral, canting or other order lies lower.", "In one direction its order has next to no stiffness, since its layers or chains are hardly coupled or since couplings cancel, and a lone layer or chain of such spins never quite orders. So the Monte Carlo's figure is only an estimate: the temperature at which the order spreads across the finite sample that was simulated, or across one of its layers. Whether and where the real crystal orders would depend on its anisotropy and on quantum fluctuations, which are left out.", "The magnons are from linear spin-wave theory without anisotropy. The long waves' speed in the slowest direction couldn't be settled."]}, "run_times": {"this_property": ["r²SCAN+rVV10 single point, 11 runs (spin-polarised): from 19 s to 65 s (both of those: 76 atoms, 12 k-points) on 16 vCPUs, summing to 5.6 min.", "UppASD, classical Heisenberg Monte Carlo temperature scan with the model's ground state and spin waves (4 spins and 14 couplings per cell, supercells of some thousands of spins): 35 s on 16 vCPUs (AMD EPYC).", "Together these used 99 vCPU-minutes."]}}